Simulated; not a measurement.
{"formula": "YCo6As4", "space_group": "P-6m2", "property": "plasma frequency and Fermi velocity", "method": {"name": "r²SCAN", "program": "The DFT code and BoltzTraP2 26.3.1", "known_error": "In our tests on 28 metals, its plasma frequencies missed the measured ones by 13% in the median and were mostly too high, most of all in the magnets Fe and FeSn, at 1.7 and 2.6 times the measured."}, "notes": ["BoltzTraP2 interpolated the bands from 854 irreducible k-points. The sums over the Fermi surface are at 300 K, without spin–orbit coupling, averaged over magnetic domains. The plasma frequency is Drude's, unscreened. All electrons are taken to have one mean free path λ, which isn't calculated. Correlations that make electrons heavier are left out.", "These are the figures of the magnetic order that is given, and can change much with that order.", "The remaining notes are on the crystal's structure and ground state.", "r²SCAN puts the magnetic metals Cr, Fe and Co too low in energy beside many of their compounds, so one that has been made can seem unstable, most of all where that element is among its competing phases.", "A non-collinear magnetic order, of which none was calculated, may be lower.", "r²SCAN can give a metal moments that are too large, or that the real one lacks, and can choose the wrong order."], "caution": "The crystal's structure or ground state is in some doubt; see the notes after the results.", "structure": {"cell": {"a": 6.783, "c": 3.681}, "sites": [["Y", "1a", 0, 0, 0], ["Co", "3j", 0.535, 0.465, 0], ["Co", "3k", 0.2042, 0.7958, 0.5], ["As", "1c", "1/3", "2/3", 0], ["As", "3k", 0.8123, 0.1877, 0.5]], "relaxed_in": "r²SCAN", "starting_structure": "a calculated one from the Open Quantum Materials Database"}, "values": {"plasma_frequency_eV": 1.55, "rms_fermi_velocity_1e5_m_per_s": 1.71, "resistivity_times_mean_free_path_1e-16_ohm_m2": 39.5, "lowest_plasma_frequency_eV": 0.97, "highest_plasma_frequency_eV": 2.3, "resistivity_times_mean_free_path_along_best_axis_1e-16_ohm_m2": 18.9, "resistivity_times_mean_free_path_along_worst_axis_1e-16_ohm_m2": 86.5}, "ground_state": {"method": "r²SCAN", "program": "dft", "energy_above_hull_meV_per_atom": 82, "magnetic_order": "antiferromagnetic"}, "notes_on_the_results": {"notes": ["The plasma frequency is 0.97 eV in the ab plane and 2.30 along c, with a root mean square of 1.55. On their own k-mesh, these sums have 0.41 states per eV and atom at the Fermi level.", "The resistivity times λ is 86.5 × 10⁻¹⁶ Ω m² in the ab plane and 18.9 along c, with a harmonic mean of 39.5.", "The remaining notes are on the crystal's structure and ground state.", "In its magnetic order, a distortion shifts atoms by up to 0.01 Å, which is averaged out in the structure that is given."]}, "run_times": {"this_property": ["r²SCAN single point with band energies, 9 runs (22 atoms, 448 k-points, spin-polarised): from 91 s (bands at 60 k-points) to 5.5 min (bands at 320 k-points) on 16 vCPUs, summing to 33 min.", "BoltzTraP2, band interpolation and Boltzmann transport, 4 runs (22 atoms, 22 bands): from 4 s (60 irreducible k-points) to 9 s (854 irreducible k-points) on 4 vCPUs (Intel Xeon), summing to 21 s.", "Together these used 8.7 vCPU-hours."]}}